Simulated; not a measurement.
{"film": "amorphous In–Sn oxide (In:Sn = 1:1)", "defect": "one added H", "series": "Added H atoms in amorphous In–Sn oxide (In:Sn = 1:1), from site to site", "method": "Plane-wave PAW DFT in our DFT code, at the one k-point (¼, ¼, ¼) and at the film's own fixed lattice. r²SCAN found the structures, with the middle of a smooth cutoff at 330 eV in the searches and then at 540 eV. HSE06, DD-PBE0 and HISS are single points at those structures, at 510 eV. DD-PBE0 has 1/ε∞ = 0.252 of exact exchange, by the film's calculated ε∞, and HISS is a double range-separated hybrid. An even number of electrons was relaxed without spin, and then tested for a lower magnetic state in r²SCAN, but in the hybrids only at saddles with a narrow gap. \"HSE06, relaxed\" is no single point, but has each structure converged again in HSE06. At each charge DFT relaxed starting structures about the site, and for a full shell that stayed there a learned potential proposed more. The lowest form at the site was taken, which needn't be the lowest in the cell. Where hops were searched, it then settled, step by step, into any lower minimum that it reaches with its electrons kept, either over less than 0.2 eV or, if that minimum is no hop away, by a way no higher than its lowest hop. Values are for the settled form unless they say otherwise. H was searched throughout one sphere, of radius 3.5 Å about an O, so its forms lie at different places. At +1 it's a hydroxyl. At −1 it was searched as H⁻ on metal, and separately as a hydroxyl beside two electrons that metals trap within 4.2 Å of the H, and a level takes the lower of those in each method unless it says otherwise. That second search mostly began by drawing two metals together as the O between them made way, or by making room for a lone pair on any Sn, Sb or Ge. It had no learned potential, hops or settling, so how fast its form arises is unknown, and charge 0 wasn't started from it. A formation energy has the Fermi level at the conduction edge, counts O from ½O₂ and H from ½H₂ at rest, and has Kumagai and Oba's correction for a charge's images. A level (q/q′) is the Fermi level at which those charges tie. Levels are counted from the same method's conduction edge in the perfect cell, with its atoms at rest, so a negative one is in the gap and a positive one in the band. That edge is at Γ, from a 2×2×2 mesh. Electrons that spread over more than a quarter of the atoms are the band's, and give no value. Atoms' shares and charges, lengths and harmonic wavenumbers are r²SCAN's. A free energy adds the ideal gas and three modes for each atom that comes or goes, and no other change in the film's vibrations or edges. To see whether the glass itself had relaxed, each full shell's form was undone, with any missing O put back in the best of up to 25 holes. A form one hop away wasn't, and may include such a gain. It's the end of one of the lowest few hops, and others may end lower. A metal counts as bonded to O and to H within 2.65 and 2.45 Å for In and 2.6 and 2.35 Å for Sn. A bond to O is broken or made if it passes that by 0.15 Å on both sides. Coordinates are in Å from the O, the vacant site, the H or the middle of two H.", "film's_making": "The film is modelled by 6 cubic and periodic cells of 154 atoms, with no surface and no hydrogen of their own. They're fully oxidised (In at +3, Sn at +4), so no cation dopes them, and they have no carriers. A learned potential cooled each from a melt, at 30 K/ps from 1,900 to 700 K, at no pressure. Its cations began mixed at random, and cells so small can't show whether they would separate. 1 more of this film's cells was dropped for beginning to crystallise. r²SCAN relaxed the cells to zero pressure, though a cube keeps a shear stress, mostly of 1 to 2 GPa, and aged them: it put a vacancy (neutral, and +2) or a proton at each O, or a hydride beside each metal atom, relaxed, undid that and relaxed again, and kept forms that were over 0.04 eV lower with no O–O or metal–metal bond. A wider search can still find lower ones. A sputtered or ALD film isn't made so, and its structure may differ.", "known_errors": "A random sample of defects was repeated, across some tens of amorphous oxides of In or Sn with various other cations. At the same structures, 34 r²SCAN levels differed in VASP by 0.03 eV, and 70 formation energies by 0.05 (root mean squares; 2 and 4% of the gap). From each method's conduction edge, 136 levels lay on average 0.53 eV higher in r²SCAN than in the RPA with G₀W₀'s edge, and 0.38 higher in HSE06 (20 and 14% of G₀W₀'s gap). DD-PBE0's and HISS's differed from the RPA's by 2 and 4% of it (root mean squares), though their gaps are 19 and 23% wider. None of those was a one-electron level, or that of a hydroxyl's own search. At 16 sites in ten oxides with other cations than In, Ga and Zn, about 50% more starts were added to r²SCAN's search for a hydroxyl at −1. Fourteen kept their energy within 0.05 eV. One came out 0.09 eV higher, and one 0.74 lower, which lowers its level by about a third of r²SCAN's gap. The following tests are of the same methods in amorphous In–Ga–Zn oxides. At 34 sites r²SCAN's search was repeated with twice the effort and another seed. Of their 60 forms, 49 kept their energy within 0.05 eV. Seven came out lower, by up to 0.4 eV (about 30% of r²SCAN's gap), and four higher, by up to 0.75. Forms in five compositions were relaxed again in cells eight times as large, in r²SCAN at the lower cutoff and with no new search. Some bare vacancies then gave their electrons to the band, and fell by 0.4 to 1.5 eV (30% of r²SCAN's gap or more), so the small cell can hold forms that a film wouldn't. They were all three neutral ones whose filled level lay within 0.3 eV of the conduction edge, three of 13 from there to 0.7, and seven of nine at +1 within 0.6, but none of 13 deeper forms. With electrons kept at the defect, 39 levels moved by 0.05 eV (root mean square; 4% of that gap), and 81 formation energies by 0.06, but 20 others, in which more than five atoms move over 0.5 Å, by 0.18 (15%). Those tests were made before the hydroxyl was searched at −1. With about twice the starts its energy stayed within 0.05 eV at 17 of 24 sites, fell at six, by up to 0.3 eV (about 25% of r²SCAN's gap), and rose at one, by 0.4. A site then also starts from the whole cell's other minima, which lowered about one in eight, by a median of 0.3 eV and up to 1.2. Others may be missed by as much. In cells eight times as large, 20 forms with two electrons trapped beside one H were relaxed again too. Five of the nine whose filled level lay over r²SCAN's conduction edge or within 0.3 eV of it gave them to the band, but none of 11 deeper ones. With their electrons kept, their levels moved by 0.05 eV (root mean square; 3% of r²SCAN's gap). With the hydroxyl, 13 r²SCAN levels differed in VASP by 0.02 eV (2% of the gap), and 11 lay on average 0.57 eV over the RPA's, HSE06's 0.36 over, DD-PBE0's 0.04 under and HISS's 0.06 over (19, 12, 1 and 2% of G₀W₀'s gap). The correction for images puts its whole charge at the H, which by a model of two point charges lowers its level by about 0.02 eV.", "lab_check": "Nothing that this method gives for defects in this film has been checked against measurements. Against six measured amorphous oxides with Sn or Mg, HSE06's gaps were on average 31% too narrow, and HISS's and DD-PBE0's 12 and 15% off (root mean squares). What follows is of the same method in oxides of In, Ga and Zn alone. We found no measured thermodynamic level or formation energy of this defect in an amorphous film, so those and their trends with composition are unchecked. r²SCAN and HSE06 make H a shallow donor in crystalline ZnO, In₂O₃ and β-Ga₂O₃, as H or muonium is observed to be, while DD-PBE0 and HISS put its (+1/−1) level 0.3 eV under β-Ga₂O₃'s conduction edge. In dense amorphous InGaZnO₄ each method makes the lowest H⁺ stabler than the lowest H⁻ up to the conduction edge, in all eight cells, and in HSE06 no neutral atom was stable at any of 58 sites, as measured carriers and muons imply. A hydroxyl beside two trapped electrons, which was searched after that check, is stabler than the cell's lowest H⁺ at the edge in one of them in DD-PBE0 and HISS, and in none in r²SCAN or HSE06. With no bar set, H⁻'s filled level there (at the 50 or so sites where it stood out from the valence band) was on average 27% shallower in HSE06 than a measured state that grows with H but may be OH's, and 3 to 6% deeper in HISS and DD-PBE0. Five of hydrogen's harmonic wavenumbers in crystalline ZnO and In₂O₃ were 5.3% from measured ones in r²SCAN (root mean square, with the stretches' anharmonicity taken out), which just misses our bar of 5%. HSE06's gap of amorphous InGaZnO₄ is 21% under measured ones, and DD-PBE0's and HISS's are 8 to 9% over.", "cell": {"atoms": "In28 Sn28 O98", "side_Å": 12.67, "film's_density_g/cm³": 6.7}, "site": "cell 1, site 144, an O that was chosen at random, apart from its cell's others", "cell's_gap_eV": {"r²SCAN": 1.35, "HSE06": 2.33, "DD-PBE0": 3.04, "HISS": 3.32, "HSE06, relaxed": 2.41}, "calculated_static_permittivity_in_the_correction": 15.3, "charges": [{"charge": "+1", "starting_structures": "61, of which 14 went to another place or bonding", "hydrogen_is": "a hydroxyl", "hydrogen": [{"nearest_O_Å": 0.998, "next_O_Å": 1.63, "between_those_O_Å": 2.62, "nearest_O's_metals": "In at 2.07 Å (4 O), In at 2.17 Å (6 O)", "Bader_charge_e": 0.62}], "from_the_chosen_site_Å": 2.78, "film's_change": {"furthest_move": "O by 1.35 Å", "move_over_0.5_Å": "3 O, 1 Sn and 1 In", "bonds_broken": "1 In–O and 2 Sn–O", "bonds_made": "1 In–O and 2 Sn–O"}, "atoms_within_3.5_Å_xyz": "H 0.00 0.00 0.00; O 0.88 -0.47 0.08; O -1.45 0.62 -0.42; In 0.93 -1.53 1.86; In -1.45 -0.85 -2.01; In 2.46 0.75 -0.76; O 1.03 2.20 -1.36; Sn -0.95 2.49 -1.32; O -2.27 -0.67 2.14; In -2.67 1.26 1.31; O 0.63 -0.02 3.20; In 0.95 1.92 2.50; O 2.64 1.52 1.27; O -0.89 0.93 -3.05; O -0.38 -3.01 1.41; O 2.02 0.04 -2.78", "H's_wavenumbers_cm⁻¹": [3018, 1158, 972], "formation_energy_eV": {"r²SCAN": -1.75, "HSE06": -1.6, "DD-PBE0": -1.3, "HISS": -1.26, "HSE06, relaxed": -1.52}, "of_which_the_images'_correction_in_r²SCAN_eV": 0.06}, {"charge": "0", "searched_without": "any start from the hydroxyl beside trapped electrons, which with one electron may be a form too, and the lowest", "starting_structures": "2, of which 2 gave electrons to the conduction band", "no_form": "r²SCAN found none here, and the hybrids weren't tried."}, {"charge": "−1", "searched_as": "H⁻ on metal", "starting_structures": "43, of which 21 gave electrons to the conduction band and 2 went to another place or bonding", "hydrogen_is": "H on metal", "hydrogen": [{"nearest_O_Å": 2.446, "its_metals": "Sn at 1.92 Å (5 O), In at 1.98 Å (5 O)", "Bader_charge_e": -0.47}], "from_the_chosen_site_Å": 2.43, "film's_change": {"furthest_move": "O by 0.79 Å", "move_over_0.5_Å": "2 O and 1 Sn", "bonds_broken": "3 Sn–O", "bonds_made": "1 Sn–O"}, "atoms_within_3.5_Å_xyz": "H 0.00 0.00 0.00; Sn -0.66 0.85 -1.59; In 0.98 0.19 1.71; O 1.27 0.42 -2.05; O -2.00 1.53 -0.19; O -1.18 0.73 2.16; O -2.06 -0.93 -1.39; O 0.72 -2.45 -0.91; In -2.57 -0.40 0.76; O 2.64 -0.51 0.54; O 0.87 2.31 1.25; In 2.42 -1.28 -1.42; O 0.76 -1.74 2.51; Sn -1.16 2.63 1.28; In 1.06 -3.12 1.02; O -2.09 -2.34 1.54", "H's_wavenumbers_cm⁻¹": [1379, 952, 736], "highest_filled_Kohn–Sham_level_with_over_8%_on_H,_where_near_or_over_the_valence_edge_eV": {"r²SCAN": -0.98, "HSE06": -1.77, "DD-PBE0": -2.47, "HISS": -2.59, "HSE06, relaxed": -1.84}, "formation_energy_eV": {"r²SCAN": 1.81, "HSE06": 1.78, "DD-PBE0": 1.46, "HISS": 1.52, "HSE06, relaxed": 1.69}, "of_which_the_images'_correction_in_r²SCAN_eV": 0.1, "to_add_for_a_free_energy_eV": {"for its H, against 0.05 bar of H₂": {"100 °C": 0.31}}}, {"charge": "−1", "searched_as": "a hydroxyl beside two trapped electrons", "starting_structures": "134, of which 88 gave electrons to the conduction band, 9 trapped their charge elsewhere in the film and 2 went to another place or bonding", "hydrogen_is": "a hydroxyl", "hydrogen": [{"nearest_O_Å": 0.996, "next_O_Å": 1.78, "between_those_O_Å": 2.73, "nearest_O's_metals": "In at 2.18 Å (6 O), Sn at 2.20 Å (6 O), In at 2.20 Å (5 O)", "Bader_charge_e": 0.63}], "trapped_electrons": {"of_the_highest_filled_level": "Sn with 5 O has 24% (and gains 0.86 e), In with 5 O has 8% (and gains 0.18 e)", "closest_of_those_metals": "Sn–In at 3.02 Å, against 4.64 in the perfect film"}, "from_the_chosen_site_Å": 2.68, "film's_change": {"furthest_move": "Sn by 1.26 Å", "move_over_0.5_Å": "1 Sn, 2 In and 3 O", "bonds_broken": "3 In–O and 2 Sn–O", "bonds_made": "4 In–O and 3 Sn–O"}, "atoms_within_3.5_Å_xyz": "H 0.00 0.00 0.00; O -0.34 -0.88 0.31; O 0.50 1.70 0.10; In -1.21 -0.24 2.21; O 1.72 -0.22 -1.95; O 2.48 -0.38 0.85; In -0.76 -2.17 -1.43; Sn 1.28 -2.11 1.14; O -1.73 -0.39 -2.11; In 1.33 1.93 -1.80; O -2.22 1.46 1.32; O 0.14 1.66 2.62; O 0.68 -1.19 2.80; O 1.17 -2.83 -0.82; Sn 2.29 1.72 1.35; Sn -0.77 2.90 1.24", "H's_wavenumbers_cm⁻¹": [3161, 1035, 956], "trapped_electrons'_Kohn–Sham_level_eV": {"r²SCAN": -0.18, "HSE06": -0.7, "DD-PBE0": -1.36, "HISS": -1.23, "HSE06, relaxed": -0.84}, "formation_energy_eV": {"r²SCAN": 0.66, "HSE06": 0.65, "DD-PBE0": 0.35, "HISS": 0.56, "HSE06, relaxed": 0.61}, "of_which_the_images'_correction_in_r²SCAN_eV": 0.07, "relaxed_at_+1,_in_r²SCAN_at_the_lower_cutoff": {"over_the_form_given_at_+1_eV": 1.44, "film's_furthest_atom_from_its_first_place_Å": 0.87}}], "level_(+1/−1)_from_the_conduction_edge_eV": {"r²SCAN": 1.2, "HSE06": 1.13, "DD-PBE0": 0.82, "HISS": 0.91, "HSE06, relaxed": 1.07}, "that_level_with_each_form_at_−1_eV": {"searched as H⁻ on metal": {"r²SCAN": 1.78, "HSE06": 1.69, "DD-PBE0": 1.38, "HISS": 1.39, "HSE06, relaxed": 1.61}, "searched as a hydroxyl beside two trapped electrons": {"r²SCAN": 1.2, "HSE06": 1.13, "DD-PBE0": 0.82, "HISS": 0.91, "HSE06, relaxed": 1.07}}, "stable_charge_at_the_conduction_edge,_before_any_hop": {"r²SCAN": "+1", "HSE06": "+1", "DD-PBE0": "+1", "HISS": "+1", "HSE06, relaxed": "+1"}, "those_methods_agree_on_it": true, "notes": ["In the second form at −1, in r²SCAN, the highest filled level lies over the conduction edge or within 0.3 eV of it, so in a larger cell the band may take its electrons."], "note_on_the_runs": "A run of rough relaxations has up to four, with the time of all and the steps of the longest.", "run_times": ["rough r²SCAN relaxations of a search, in our DFT code, 71 runs (154 to 155 atoms): 69 to 2,343 s each on 4 vCPUs (AMD EPYC, AMD EPYC 9755, Intel Xeon).", "relaxations with a learned potential, and not DFT, 2 runs (155 atoms): 4 to 6 s each on one shared H100.", "r²SCAN relaxation and single point, in our DFT code, 5 runs (154 to 155 atoms): 182 to 439 s each on 8 vCPUs (AMD EPYC, Intel Xeon).", "single points in HSE06, DD-PBE0, HISS, with the search for lower states, in our DFT code, 4 runs (154 to 155 atoms): 35 to 76 s each on one H100.", "HSE06 relaxation and single point, in our DFT code, 4 runs (154 to 155 atoms): 25 to 35 s each on one H100.", "r²SCAN force constants by finite differences, in our DFT code, 3 runs (155 atoms): 354 to 684 s each on 8 vCPUs (Intel Xeon).", "the molecule H₂ in each method, in our DFT code (2 atoms): 55 s on one H200.", "single points in r²SCAN, HSE06, DD-PBE0, HISS, with the search for lower states, in our DFT code (154 atoms): 113 s on one H100.", "single points in HSE06, with the search for lower states, in our DFT code (154 atoms): 34 s on one H100."]}